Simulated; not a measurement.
{"formula": "TaPtTe5", "space_group": "Cmcm", "property": "plasma frequency and Fermi velocity", "method": {"name": "r²SCAN+rVV10", "program": "The DFT code and BoltzTraP2 26.3.1", "known_error": "In our tests on 28 metals, its plasma frequencies missed the measured ones by 13% in the median and were mostly too high, most of all in the magnets Fe and FeSn, at 1.7 and 2.6 times the measured."}, "notes": ["BoltzTraP2 interpolated the bands from 1831 irreducible k-points. The sums over the Fermi surface are at 300 K, without spin–orbit coupling. The plasma frequency is Drude's, unscreened. All electrons are taken to have one mean free path λ, which isn't calculated. Correlations that make electrons heavier are left out."], "values": {"plasma_frequency_eV": 3.07, "rms_fermi_velocity_1e5_m_per_s": 7.28, "resistivity_times_mean_free_path_1e-16_ohm_m2": 39.8, "lowest_plasma_frequency_eV": 0.92, "highest_plasma_frequency_eV": 4.19, "resistivity_times_mean_free_path_along_best_axis_1e-16_ohm_m2": 23.1, "resistivity_times_mean_free_path_along_worst_axis_1e-16_ohm_m2": 295}, "structure": {"cell": {"a": 3.746, "b": 13.607, "c": 15.502}, "sites": [["Pt", "4a", 0, 0, 0], ["Ta", "4c", 0, 0.4898, 0.25], ["Te", "4c", 0, 0.8334, 0.25], ["Te", "8f", 0, 0.0999, 0.1483], ["Te", "8f", 0, 0.3918, 0.0806]], "relaxed_in": "r²SCAN+rVV10", "starting_structure": "a calculated one from the Materials Project"}, "ground_state": {"method": "r²SCAN+rVV10", "program": "dft", "energy_above_hull_meV_per_atom": 0, "magnetic_order": "none"}, "notes_on_the_results": {"notes": ["The plasma frequency is 4.19 eV along a, 3.13 along c and 0.92 along b, with a root mean square of 3.07. On their own k-mesh, these sums have 0.19 states per eV and atom at the Fermi level.", "The resistivity times λ is 23.1 × 10⁻¹⁶ Ω m² along a, 34.8 along c and 295 along b, with a harmonic mean of 39.8."]}, "run_times": {"this_property": ["r²SCAN+rVV10 single point with band energies, 10 runs (14 atoms, 225 k-points): from 20 s (bands at 54 k-points) to 75 s (bands at 916 k-points) on 16 vCPUs, summing to 7.7 min.", "BoltzTraP2, band interpolation and Boltzmann transport, 5 runs (14 atoms, 7 bands): from 3 s (54 irreducible k-points) to 16 s (1,831 irreducible k-points) on 4 vCPUs (Intel Xeon), summing to 29 s.", "Together these used 2.1 vCPU-hours."]}}